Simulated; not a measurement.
{"material": "P4₂/mnm IrO₂(101) on P6₃/mmc Zr₃Al₃C₅(0001)", "family": "joints between two conductors", "design": {"substrate": "Zr3Al3C5", "film": "IrO2", "fit": 1}, "method": "One abrupt interface between two stoichiometric slabs in vacuum, at 0 K, with the film strained to the substrate. Indices are on the axes of each space group's standard setting. Each crystal was relaxed beforehand in r²SCAN+rVV10 in VASP. The learned potential PET-MAD ranked its faces and endings, and with D3 chose the arrangement, and but for magnetic metals and some other magnets set the film's thinning and inner displacements and each slab's far face, which DFT holds as they are. r²SCAN+rVV10 in our DFT code (PAW, 480 eV, dipole correction) relaxed up to 6 Å on each side of the interface, and the same atoms of each slab alone, for up to three pairs of endings. The values are those of the pair with the highest work of separation less the cost of its two cuts, which is the potential's less what the bare slabs gain in DFT.", "check_against_measurements": {"summary": "The works were compared with published values for 30 pairs. The 6 pairs of solid elements, whose values rest on estimated surface energies, were 0.27 J/m² off (root mean square), but the 24 of a metal on a carbide, nitride or boride, mostly measured as liquid drops and then raised by 28% (the median by which the solid metals' calculated surface energies exceed their liquids' measured surface tensions), were 1.3 J/m² too high on average, and their differences hardly beat predicting none (1.15 against 1.26 J/m²). The work functions of 41 faces, nearly all of elements, were 0.31 eV off, and 0.11 eV too low on average. Works between other compounds, and the distance, are unchecked. About a fifth of the library was added after this comparison: most of its magnets, ordered alloys and semimetals, every crystal of over 24 atoms, and those with Pr, Nd or a noble gas.", "properties": {"work of separation": {"bar": "missed, with an error in a change of 1.18 J/m², against a bar of 0.45 and 1.44 for predicting no change", "least_change_taken_as_resolved": "1.45 J/m²"}, "contact potential": {"bar": "missed, with an error in a change of 0.41 eV, against a bar of 0.30 and 0.82 for predicting no change", "least_change_taken_as_resolved": "0.45 eV"}}}, "warnings": ["Nothing tests how far the two crystals would react in time, or whether this interface could be grown. Other faces, endings or oxygen contents can give very different values."], "caution": "Some of these results are doubtful; see the notes after them.", "substrate": {"formula": "Zr3Al3C5", "space_group": "P6_3/mmc", "lattice_lengths_A": [3.344, 3.344, 27.586], "face": "(0001)", "cells_in_the_ending": 1, "outer_planes_before_relaxing": "Al, C at 0.7 Å, Zr at 2.3 Å", "on_the_relaxed_bare_face": "each element's outermost atom lies at a depth of 0.0 Å for Al, 0.5 Å for C and 2.2 Å for Zr", "bare_work_function_eV": 2.81}, "film": {"formula": "IrO2", "space_group": "P4_2/mnm", "lattice_lengths_A": [4.47, 4.47, 3.159], "face": "(101)", "cells_in_the_ending": 1, "outer_planes_before_relaxing": "O₂, Ir₂ at 0.8 Å, O₂ at 1.6 Å, O₂ at 2.6 Å", "on_the_relaxed_bare_face": "each element's outermost atom lies at a depth of 0.0 Å for O and 0.8 Å for Ir", "note": "The lattice lengths are the unstrained crystal's, and the bare levels the strained film's.", "bare_work_function_eV": 5.41}, "fit": "4 cells of IrO₂(101) on 10 of Zr₃Al₃C₅(0001), with [010] along [5-4-10], in 96.9 Å² and 230 atoms; the film is strained by +2.5% and −3.4% in the plane and +0.6% along its normal", "values": {"work_of_separation_J_per_m2": 3.64, "shortest_distance_across_A": 1.76, "contact_potential_eV": 2.61}, "standard_errors": {}, "definitions": {"work_of_separation_J_per_m2": "The energy to part the interface into two relaxed slabs, with the film still strained.", "shortest_distance_across_A": "The shortest distance between an atom of the substrate and one of the film.", "contact_potential_eV": "The film's work function less the substrate's, on the bare faces that join."}, "search": ["the learned potential PET-MAD, with D3's dispersion, relaxed 32 placings of 2 pairs of endings, and has a work of separation of 3.62 J/m² for this one", "Zr₃Al₃C₅ ends, before relaxing and in one cell of its face, in Al, C at 0.7 Å, Zr at 2.3 Å", "IrO₂ ends, before relaxing and in one cell of its face, in O₂, Ir₂ at 0.8 Å, O₂ at 1.6 Å, O₂ at 2.6 Å"], "other_endings": [], "bonding": "shortest distance across 1.76 Å (O–Al, the film's atom first); contacts within 1.17 times their covalent radii and 0.7 Å of both atoms' shortest: O–Al 10.3 per nm² at 1.76–2.03 Å, Ir–Al 3.1 per nm² at 2.42–2.66 Å", "structure": {"cell_A": [[-1.672, 8.689, 0.0], [-10.033, -5.792, 0.0], [0.0, 0.0, 40.32]], "symbols": "Al C Al C Zr C Zr C Zr C Al Al C Al C Zr C Zr C Zr C Al Al C Al C Zr C Zr C Zr C Al Al C Al C Zr C Zr C Zr C Al Al C Al C Zr C Zr C Zr C Al Al C Al C Zr C Zr C Zr C Al Al C Al C Zr C Zr C Zr C Al Al C Al C Zr C Zr C Zr C Al Al C Al C Zr C Zr C Zr C Al Al C Al C Zr C Zr C Zr C Al O O Ir Ir O O O O Ir Ir O O O O Ir Ir O O O O Ir Ir O O O O Ir Ir O O O O Ir Ir O O O O Ir Ir O O O O Ir Ir O O O O Ir Ir O O O O Ir Ir O O O O Ir Ir O O O O Ir Ir O O O O Ir Ir O O O O Ir Ir O O O O Ir Ir O O O O Ir Ir O O O O Ir Ir O O O O Ir Ir O O O O Ir Ir O O O O Ir Ir O O", "substrate_atoms": 110, "positions_from_the_learned_potential_A": [[-8.36, -2.9, 7.27], [-6.69, -1.93, 7.47], [-6.69, -1.93, 9.43], [-8.36, -2.9, 10.31], [-8.36, -0.97, 11.74], [-6.69, -1.93, 12.99], [-8.36, -2.9, 14.38], [-8.35, -0.94, 15.74], [-6.69, -1.94, 17.07], [-8.36, -2.88, 18.35], [-8.39, -0.96, 19.38], [-10.04, -0.0, 7.27], [-8.36, 0.96, 7.47], [-8.36, 0.97, 9.43], [-10.03, 0.0, 10.31], [-10.03, 1.93, 11.74], [-8.36, 0.97, 12.99], [-10.03, 0.01, 14.39], [-10.02, 1.93, 15.76], [-8.36, 0.98, 17.12], [-10.02, -0.0, 18.4], [-10.06, 1.91, 19.3], [-6.69, 5.79, 7.27], [-5.02, 6.76, 7.47], [-3.34, -1.93, 9.43], [-5.02, -2.9, 10.31], [-5.02, -0.97, 11.74], [-3.34, -1.93, 12.99], [-6.69, 5.79, 14.4], [-5.01, -0.95, 15.77], [-5.02, 6.7, 17.09], [-6.73, 5.76, 18.35], [-4.98, -1.19, 19.44], [-6.69, -0.0, 7.27], [-5.02, 0.96, 7.47], [-5.01, 0.97, 9.43], [-6.69, 0.0, 10.31], [-6.69, 1.93, 11.74], [-5.02, 0.97, 12.99], [-6.68, 0.01, 14.41], [-6.67, 1.9, 15.78], [-5.04, 0.97, 17.15], [-6.63, -0.0, 18.75], [-6.65, 2.02, 19.51], [-8.36, 2.89, 7.27], [-6.69, 3.86, 7.47], [-6.69, 3.86, 9.43], [-8.36, 2.9, 10.31], [-8.36, 4.83, 11.74], [-6.69, 3.86, 12.99], [-8.35, 2.9, 14.41], [-6.7, -3.86, 15.72], [-6.68, 3.86, 17.14], [-8.4, 2.93, 18.51], [-6.71, -3.77, 19.4], [-3.35, -0.0, 7.27], [-1.68, 0.96, 7.47], [-1.67, 0.97, 9.43], [-3.34, 0.0, 10.31], [-3.34, 1.93, 11.74], [-1.67, 0.97, 12.99], [-3.35, -0.0, 14.42], [-3.35, 1.91, 15.79], [-1.68, 0.99, 17.12], [-3.34, -0.06, 18.81], [-3.49, 1.9, 19.54], [-5.02, 2.89, 7.27], [-3.35, 3.86, 7.47], [-3.34, 3.86, 9.43], [-5.02, 2.9, 10.31], [-5.02, 4.83, 11.74], [-3.34, 3.86, 12.99], [-5.02, 2.89, 14.42], [-5.02, 4.83, 15.74], [-3.35, 3.84, 17.14], [-5.03, 2.94, 18.41], [-5.02, 4.86, 19.56], [-1.68, 8.69, 7.27], [-10.04, 3.86, 7.47], [-8.36, -4.83, 9.43], [-10.03, -5.79, 10.31], [-10.03, -3.86, 11.74], [-8.36, -4.83, 12.99], [-0.0, 0.0, 14.41], [-10.06, -3.88, 15.75], [-8.34, -4.8, 17.06], [-10.03, -5.76, 18.56], [-9.99, -3.79, 19.23], [-1.68, 2.89, 7.27], [-10.04, -1.93, 7.47], [-10.03, -1.93, 9.43], [-1.67, 2.9, 10.31], [-1.67, 4.83, 11.74], [-10.03, -1.93, 12.99], [-1.68, 2.89, 14.4], [-1.68, 4.84, 15.73], [-10.02, -1.9, 17.05], [-1.65, 2.92, 18.44], [-1.67, 4.82, 19.38], [-3.35, 5.79, 7.27], [-1.68, 6.76, 7.47], [-1.67, 6.76, 9.43], [-3.34, 5.79, 10.31], [-3.34, 7.72, 11.74], [-1.67, 6.76, 12.99], [-3.35, 5.79, 14.4], [-1.68, -0.96, 15.78], [-1.68, 6.73, 17.06], [-3.35, 5.77, 18.47], [-3.26, 7.66, 19.34], [-4.91, 4.72, 33.05], [-7.56, 3.9, 32.95], [-5.9, 3.38, 32.18], [-7.3, -3.73, 32.19], [-5.89, -2.55, 31.36], [-3.26, -1.75, 31.43], [-8.61, 4.25, 30.39], [-5.77, 4.07, 30.36], [-9.44, 2.71, 29.61], [-7.15, 5.29, 29.6], [-5.69, 6.29, 28.76], [-6.86, -2.26, 28.8], [-6.78, 4.42, 27.82], [-9.37, 3.57, 27.79], [-7.63, 2.93, 26.99], [-5.33, 5.46, 26.99], [-7.66, -2.91, 26.17], [-5.05, -2.07, 26.21], [-4.97, 4.61, 25.22], [-7.56, 3.79, 25.18], [-5.82, 3.11, 24.37], [-7.29, -3.74, 24.41], [-5.94, -2.64, 23.62], [-4.97, 6.75, 23.57], [-8.52, 4.1, 22.68], [-5.76, 4.01, 22.56], [-4.14, 3.45, 21.66], [-7.16, 5.05, 21.67], [-5.79, 6.26, 20.68], [-6.89, -2.51, 20.76], [-8.68, -4.69, 33.05], [-1.29, 0.28, 32.95], [-11.34, 2.65, 32.18], [-2.7, 1.33, 32.19], [-1.29, 2.52, 31.36], [-8.7, -2.47, 31.43], [-2.34, 0.63, 30.39], [-9.53, -5.34, 30.36], [-3.17, -0.91, 29.61], [-0.88, 1.67, 29.6], [-9.46, -3.12, 28.76], [-2.26, 2.81, 28.8], [-0.51, 0.8, 27.82], [-3.1, -0.05, 27.79], [-1.36, -0.69, 26.99], [-9.1, -3.95, 26.99], [-3.07, 2.16, 26.17], [-10.49, -2.79, 26.18], [-8.69, -4.83, 25.26], [-1.27, 0.2, 25.21], [-11.26, 2.39, 24.41], [-2.72, 1.32, 24.42], [-1.39, 2.44, 23.53], [-8.73, -2.68, 23.66], [-2.3, 0.38, 22.75], [-9.48, -5.42, 22.61], [-9.39, 2.65, 21.82], [-0.93, 1.42, 21.86], [-9.6, -3.32, 20.86], [-2.52, 2.41, 20.97], [-4.08, 0.38, 33.05], [-6.72, -0.45, 32.95], [-5.07, -0.97, 32.18], [-8.14, 0.61, 32.19], [-6.72, 1.79, 31.36], [-4.1, 2.6, 31.43], [-7.77, -0.09, 30.39], [-4.94, -0.27, 30.36], [-8.6, -1.63, 29.61], [-6.32, 0.94, 29.6], [-4.86, 1.95, 28.76], [-7.7, 2.08, 28.8], [-5.94, 0.08, 27.82], [-8.54, -0.77, 27.79], [-6.8, -1.42, 26.99], [-4.5, 1.12, 26.99], [-8.49, 1.43, 26.14], [-5.89, 2.27, 26.18], [-4.1, 0.23, 25.27], [-6.72, -0.55, 25.2], [-5.0, -1.23, 24.4], [-8.14, 0.55, 24.37], [-6.72, 1.61, 23.56], [-4.12, 2.42, 23.66], [-7.76, -0.37, 22.62], [-4.92, -0.42, 22.59], [-3.19, -1.01, 21.79], [-6.32, 0.68, 21.82], [-5.06, 1.86, 20.74], [-7.67, 1.9, 21.0], [-9.51, -0.34, 33.05], [-2.12, 4.62, 32.95], [-10.5, -1.69, 32.18], [-3.54, 5.68, 32.19], [-2.12, 6.86, 31.36], [-9.53, 1.87, 31.43], [-3.17, 4.98, 30.39], [-10.37, -1.0, 30.36], [-4.01, 3.43, 29.61], [-1.72, 6.01, 29.6], [-10.29, 1.22, 28.76], [-3.1, 7.15, 28.8], [-1.34, 5.15, 27.82], [-3.94, 4.3, 27.79], [-2.2, 3.65, 26.99], [-9.93, 0.39, 26.99], [-3.9, 6.5, 26.13], [-11.32, 1.55, 26.21], [-9.56, -0.48, 25.23], [-2.14, 4.51, 25.17], [-10.43, -1.96, 24.35], [-3.52, 5.65, 24.35], [-2.12, 6.73, 23.61], [-9.57, 1.66, 23.61], [-3.13, 4.83, 22.53], [-10.34, -1.15, 22.46], [-8.64, -1.78, 21.64], [-1.68, 5.8, 21.66], [-10.31, 1.17, 20.88], [-3.07, 7.14, 21.0]], "relaxed_positions_A": [[-8.36, -2.9, 7.27], [-6.69, -1.93, 7.47], [-6.69, -1.93, 9.43], [-8.36, -2.9, 10.31], [-8.36, -0.97, 11.74], [-6.69, -1.93, 12.99], [-8.36, -2.9, 14.38], [-8.35, -0.94, 15.73], [-6.69, -1.96, 17.06], [-8.35, -2.88, 18.35], [-8.4, -0.95, 19.37], [-10.04, -0.0, 7.27], [-8.36, 0.96, 7.47], [-8.36, 0.97, 9.43], [-10.03, 0.0, 10.31], [-10.03, 1.93, 11.74], [-8.36, 0.97, 12.99], [-10.03, 0.0, 14.38], [-10.02, 1.93, 15.75], [-8.38, 0.98, 17.09], [-10.02, -0.01, 18.38], [-10.07, 1.88, 19.28], [-6.69, 5.79, 7.27], [-5.02, 6.76, 7.47], [-3.34, -1.93, 9.43], [-5.02, -2.9, 10.31], [-5.02, -0.97, 11.74], [-3.34, -1.93, 12.99], [-6.69, 5.78, 14.39], [-5.01, -0.95, 15.77], [-5.02, 6.71, 17.09], [-6.73, 5.76, 18.35], [-5.0, -1.2, 19.45], [-6.69, -0.0, 7.27], [-5.02, 0.96, 7.47], [-5.01, 0.97, 9.43], [-6.69, 0.0, 10.31], [-6.69, 1.93, 11.74], [-5.02, 0.97, 12.99], [-6.68, 0.0, 14.41], [-6.68, 1.91, 15.78], [-5.04, 0.98, 17.13], [-6.63, -0.0, 18.77], [-6.66, 2.03, 19.49], [-8.36, 2.89, 7.27], [-6.69, 3.86, 7.47], [-6.69, 3.86, 9.43], [-8.36, 2.9, 10.31], [-8.36, 4.83, 11.74], [-6.69, 3.86, 12.99], [-8.35, 2.9, 14.4], [-6.7, -3.86, 15.72], [-6.66, 3.87, 17.12], [-8.41, 2.94, 18.54], [-6.71, -3.75, 19.38], [-3.35, -0.0, 7.27], [-1.68, 0.96, 7.47], [-1.67, 0.97, 9.43], [-3.34, 0.0, 10.31], [-3.34, 1.93, 11.74], [-1.67, 0.97, 12.99], [-3.35, -0.0, 14.42], [-3.35, 1.91, 15.79], [-1.67, 1.0, 17.11], [-3.34, -0.08, 18.8], [-3.51, 1.87, 19.54], [-5.02, 2.89, 7.27], [-3.35, 3.86, 7.47], [-3.34, 3.86, 9.43], [-5.02, 2.9, 10.31], [-5.02, 4.83, 11.74], [-3.34, 3.86, 12.99], [-5.01, 2.9, 14.4], [-5.02, 4.83, 15.74], [-3.34, 3.83, 17.12], [-5.03, 2.93, 18.4], [-4.94, 4.85, 19.57], [-1.68, 8.69, 7.27], [-10.04, 3.86, 7.47], [-8.36, -4.83, 9.43], [-10.03, -5.79, 10.31], [-10.03, -3.86, 11.74], [-8.36, -4.83, 12.99], [-0.01, 0.0, 14.4], [-10.05, -3.88, 15.74], [-8.34, -4.81, 17.05], [-10.03, -5.76, 18.57], [-9.99, -3.78, 19.22], [-1.68, 2.89, 7.27], [-10.04, -1.93, 7.47], [-10.03, -1.93, 9.43], [-1.67, 2.9, 10.31], [-1.67, 4.83, 11.74], [-10.03, -1.93, 12.99], [-1.68, 2.9, 14.39], [-1.68, 4.84, 15.71], [-10.02, -1.9, 17.03], [-1.64, 2.92, 18.43], [-1.67, 4.82, 19.39], [-3.35, 5.79, 7.27], [-1.68, 6.76, 7.47], [-1.67, 6.76, 9.43], [-3.34, 5.79, 10.31], [-3.34, 7.72, 11.74], [-1.67, 6.76, 12.99], [-3.35, 5.78, 14.4], [-1.68, -0.96, 15.77], [-1.68, 6.72, 17.05], [-3.34, 5.77, 18.45], [-3.26, 7.66, 19.34], [-4.88, 4.72, 33.05], [-7.52, 3.89, 32.95], [-5.87, 3.37, 32.17], [-7.26, -3.74, 32.18], [-5.85, -2.56, 31.35], [-3.23, -1.75, 31.42], [-8.57, 4.25, 30.39], [-5.74, 4.07, 30.35], [-9.4, 2.71, 29.61], [-7.12, 5.28, 29.59], [-5.66, 6.29, 28.75], [-6.83, -2.27, 28.79], [-6.74, 4.42, 27.82], [-9.34, 3.57, 27.79], [-7.59, 2.92, 26.99], [-5.3, 5.46, 26.99], [-7.62, -2.92, 26.17], [-5.02, -2.06, 26.2], [-4.94, 4.6, 25.22], [-7.52, 3.77, 25.19], [-5.79, 3.1, 24.38], [-7.26, -3.75, 24.43], [-5.87, -2.68, 23.61], [-4.95, 6.75, 23.57], [-8.52, 4.09, 22.7], [-5.75, 3.99, 22.56], [-4.12, 3.44, 21.66], [-7.16, 5.04, 21.72], [-5.79, 6.23, 20.69], [-6.88, -2.53, 20.79], [-8.64, -4.69, 33.05], [-1.25, 0.27, 32.95], [-11.3, 2.65, 32.17], [-2.67, 1.33, 32.18], [-1.25, 2.51, 31.35], [-8.66, -2.48, 31.42], [-2.3, 0.63, 30.39], [-9.5, -5.34, 30.35], [-3.13, -0.91, 29.61], [-0.85, 1.66, 29.59], [-9.42, -3.13, 28.75], [-2.23, 2.8, 28.79], [-0.47, 0.8, 27.82], [-3.07, -0.05, 27.79], [-1.32, -0.7, 26.99], [-9.06, -3.95, 26.99], [-3.03, 2.16, 26.16], [-10.46, -2.8, 26.17], [-8.66, -4.83, 25.26], [-1.24, 0.18, 25.21], [-11.24, 2.39, 24.41], [-2.7, 1.31, 24.42], [-1.34, 2.41, 23.52], [-8.7, -2.69, 23.67], [-2.31, 0.38, 22.74], [-9.48, -5.43, 22.62], [-9.38, 2.63, 21.85], [-0.94, 1.41, 21.84], [-9.6, -3.34, 20.89], [-2.52, 2.39, 20.94], [-4.04, 0.38, 33.05], [-6.68, -0.45, 32.95], [-5.03, -0.97, 32.17], [-8.1, 0.61, 32.18], [-6.69, 1.79, 31.35], [-4.06, 2.59, 31.42], [-7.74, -0.1, 30.39], [-4.9, -0.28, 30.35], [-8.57, -1.64, 29.61], [-6.28, 0.94, 29.59], [-4.82, 1.94, 28.75], [-7.66, 2.08, 28.79], [-5.9, 0.07, 27.82], [-8.5, -0.78, 27.79], [-6.76, -1.42, 26.99], [-4.46, 1.11, 26.99], [-8.45, 1.42, 26.13], [-5.86, 2.27, 26.18], [-4.08, 0.24, 25.27], [-6.69, -0.57, 25.2], [-4.97, -1.23, 24.39], [-8.11, 0.53, 24.36], [-6.66, 1.57, 23.55], [-4.09, 2.4, 23.64], [-7.75, -0.37, 22.6], [-4.92, -0.44, 22.57], [-3.19, -1.03, 21.79], [-6.33, 0.68, 21.79], [-5.07, 1.87, 20.74], [-7.65, 1.91, 21.03], [-9.48, -0.35, 33.05], [-2.08, 4.62, 32.95], [-10.47, -1.7, 32.17], [-3.5, 5.67, 32.18], [-2.09, 6.86, 31.35], [-9.5, 1.87, 31.42], [-3.14, 4.97, 30.39], [-10.33, -1.0, 30.35], [-3.97, 3.43, 29.61], [-1.68, 6.01, 29.59], [-10.26, 1.22, 28.75], [-3.06, 7.15, 28.79], [-1.31, 5.14, 27.82], [-3.9, 4.29, 27.79], [-2.16, 3.65, 26.99], [-9.9, 0.39, 26.99], [-3.86, 6.49, 26.13], [-11.3, 1.55, 26.21], [-9.54, -0.48, 25.24], [-2.1, 4.5, 25.17], [-10.39, -1.96, 24.35], [-3.49, 5.65, 24.36], [-2.09, 6.73, 23.61], [-9.55, 1.65, 23.6], [-3.12, 4.83, 22.54], [-10.32, -1.16, 22.47], [-8.63, -1.79, 21.63], [-1.68, 5.79, 21.66], [-10.32, 1.18, 20.89], [-3.08, 7.12, 21.01]], "largest_force_eV_per_A": 0.078}, "notes_on_the_results": {"warnings": ["Zr₃Al₃C₅ has few states at its Fermi level, which its faces, strain or doping can therefore move, and it's calculated without spin–orbit coupling."]}, "run_times": ["structure search with the learned potential PET-MAD and D3 (230 atoms): 551 s on 16 vCPUs (AMD EPYC).", "r²SCAN+rVV10 relaxation of a slab in our DFT code, 3 runs (110 to 230 atoms): 171 to 1,196 s each on 16 vCPUs (Intel Xeon).", "r²SCAN+rVV10 single point of a slab in our DFT code (230 atoms): 392 s on 60 vCPUs (Intel Xeon).", "r²SCAN+rVV10 single point of a slab in our DFT code, 2 runs (110 to 120 atoms): 221 to 257 s each on 16 vCPUs (Intel Xeon)."]}